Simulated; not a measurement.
{"formula": "C5H5Cs", "space_group": "Pnma", "property": "Seebeck coefficient against doping and temperature", "of": {"carriers": "electrons"}, "method": {"name": "Boltzmann equation at a constant relaxation time, on r²SCAN's bands with spin–orbit coupling and without rVV10", "program": "The DFT code and BoltzTraP2 26.3.1", "known_error": "In our only tests with gaps over 1 eV in r²SCAN, on three oxides and TiCoSb, whose gaps reach 2.2 eV, it fell short of all 14 measured coefficients, typically by a third. Our checks add no k-points between the lines that a note describes, so a value can occasionally be off by several times what they show, above all where many bands cross near an edge, as in a supercell."}, "notes": ["Each mass is that of one parabolic band with as many electrons and the same conductivity or Seebeck coefficient.", "The values without an axis are for grains of all orientations side by side.", "While one sign of carrier conducts, the coefficient depends on how the relaxation time changes with energy, and not on its length. The second set of values has scattering in proportion to the density of states, which in doped crystals missed measurements by more, nearly always falling short, and sometimes had the wrong sign.", "The highest power factor is sought among the dopings of 10¹⁷ to 10²¹ per cm³ that give the coefficient the carriers' own sign, and leave the Fermi level within 0.5 eV of the gap.", "Doping only moves the Fermi level in the static crystal's bands, which is crude at 10²¹ per cm³. Phonon drag and polarons are left out, and whether the crystal can be so doped or so heated isn't calculated.", "The remaining notes are on the crystal's structure and ground state.", "The gap in r²SCAN+rVV10 is typically 20 to 30% too narrow, by our tests."], "structure": {"cell": {"a": 11.371, "b": 8.57, "c": 5.498}, "sites": [["Cs", "4c", 0.138, 0.25, 0.0188], ["C", "4c", 0.4265, 0.25, 0.0635], ["C", "8d", 0.1026, 0.6165, 0.7011], ["C", "8d", 0.1498, 0.6675, 0.9252], ["H", "4c", 0.4588, 0.25, 0.8786], ["H", "8d", 0.0904, 0.4975, 0.6394], ["H", "8d", 0.1796, 0.5954, 0.075]], "relaxed_in": "r²SCAN+rVV10", "starting_structure": "a measured one from the Crystallography Open Database"}, "values": {"net_doping_per_cm3": [1e+18, 1e+19, 1e+20, 1e+21], "seebeck_coefficient_microvolt_per_K": {"300 K": [-568, -371, -187, -63], "600 K": [-670, -472, -278, -112], "900 K": [-724, -526, -329, -146]}, "seebeck_coefficient_with_scattering_by_density_of_states_microvolt_per_K": {"300 K": [-516, -319, -135, -32], "600 K": [-605, -408, -216, -62], "900 K": [-658, -460, -265, -90]}, "seebeck_coefficient_by_axis_microvolt_per_K": {"a": {"300 K": [-562, -365, -180, -55], "600 K": [-658, -460, -266, -98], "900 K": [-708, -510, -313, -129]}, "b": {"300 K": [-562, -365, -179, -61], "600 K": [-660, -462, -269, -106], "900 K": [-713, -515, -319, -136]}, "c": {"300 K": [-608, -411, -225, -79], "600 K": [-716, -518, -321, -142], "900 K": [-767, -569, -371, -180]}}, "conductivity_over_relaxation_time_1e18_per_ohm_m_s": {"300 K": [0.021, 0.21, 2.1, 21], "600 K": [0.021, 0.21, 2.1, 20], "900 K": [0.02, 0.2, 1.9, 18]}, "conductivity_over_relaxation_time_by_axis_1e18_per_ohm_m_s": {"a": {"300 K": [0.032, 0.32, 3.1, 27], "600 K": [0.029, 0.29, 2.9, 25], "900 K": [0.026, 0.26, 2.5, 22]}, "b": {"300 K": [0.023, 0.22, 2.2, 19], "600 K": [0.021, 0.21, 2.1, 18], "900 K": [0.019, 0.19, 1.8, 16]}, "c": {"300 K": [0.0086, 0.087, 0.98, 16], "600 K": [0.012, 0.12, 1.3, 16], "900 K": [0.014, 0.14, 1.4, 16]}}, "fermi_level_above_the_conduction_band_bottom_eV": {"300 K": [-0.1, -0.04, 0.03, 0.19], "600 K": [-0.27, -0.15, -0.02, 0.17], "900 K": [-0.45, -0.27, -0.09, 0.14]}, "conductivity_mass_in_electron_masses": {"300 K": [1.3, 1.3, 1.3, 1.4], "600 K": [1.4, 1.4, 1.4, 1.4], "900 K": [1.4, 1.4, 1.4, 1.6]}, "seebeck_mass_in_electron_masses": {"300 K": [1.8, 1.8, 1.8, 2.1], "600 K": [2.0, 2.0, 2.0, 2.1], "900 K": [2.0, 2.0, 2.0, 2.0]}, "highest_power_factor_over_relaxation_time_1e10_W_per_m_K2_s": {"300 K": 9.0, "600 K": 26, "900 K": 39}, "doping_at_that_power_factor_per_cm3": {"300 K": 4e+20, "600 K": 7e+20, "900 K": 8e+20}, "seebeck_coefficient_at_that_power_factor_microvolt_per_K": {"300 K": -101, "600 K": -136, "900 K": -161}, "gap_of_these_bands_eV": 4.36}, "ground_state": {"method": "r²SCAN+rVV10", "program": "dft", "energy_above_hull_meV_per_atom": 49, "magnetic_order": "none"}, "notes_on_the_results": {"notes": ["The bands have a gap of 4.36 eV, against a gap of 4.36 eV without spin–orbit coupling.", "Within 0.3 eV of their bottom, the conduction bands have minima at Γ (one valley), at Γ (one valley, 0.07 eV higher) and at Γ (one valley, 0.24 eV higher).", "The sums count the calculated bands' states within 1.2 eV of the band edges, with BoltzTraP2's limit on the Fermi function's argument (fd._FD_XMAX) set to 60. For the second set, our script finds the mean squared velocity at each energy in bins of 0.005 meV, on up to eight randomly shifted k-meshes.", "BoltzTraP2 interpolated the bands from 291 k-points that symmetry leaves distinct, and misses further points near the edges by about 1 meV. The crystal's lattice planes lie up to 11.4 Å apart, so each k-point near a band edge was put on a line of 12 across the zone, at right angles to those planes. As a check, the sums were repeated with lines of half as many, and with a Fourier series that is smoother from one line to the next, each time with other random shifts. That changes the given tables of Seebeck coefficients and conductivities by 5% or less, with a coefficient's size taken as at least 86 μV/K and at most 500.", "The remaining notes are on the crystal's structure and ground state.", "Its volume ends 7% smaller than in the measured structure from which it began. The calculation leaves out thermal and zero-point expansion."]}, "run_times": {"this_property": ["r²SCAN single point (44 atoms, 24 k-points): 18 s on 4 vCPUs (AMD EPYC).", "r²SCAN single point (44 atoms, 90 k-points): 9 s on 16 vCPUs (AMD EPYC).", "r²SCAN single point with band energies, 3 runs (44 atoms, 24 k-points): from 11 s (bands at 43 k-points) to 17 s (bands at 20 k-points) on 16 vCPUs (AMD EPYC), summing to 39 s.", "r²SCAN+SOC single point with band energies, 3 runs (44 atoms, 24 k-points): from 22 s (bands at 18 k-points) to 70 s (bands at 106 k-points) on 16 vCPUs (AMD EPYC), summing to 2.0 min.", "r²SCAN+SOC single point with band energies (44 atoms, 24 k-points, bands at 181 k-points): 3.0 min on 16 vCPUs (Intel Xeon).", "BoltzTraP2, band interpolation and Boltzmann transport, 3 runs (44 atoms, 18 bands): from 11 s (168 irreducible k-points) to 21 s (291 irreducible k-points) on 4 vCPUs (AMD EPYC), summing to 43 s.", "BoltzTraP2, band interpolation and search for valleys (44 atoms, 18 bands, 116 irreducible k-points): 2 s on 4 vCPUs (Intel Xeon).", "Together these used 97 vCPU-minutes."]}}